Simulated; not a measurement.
{"formula": "IrBi2", "space_group": "Pnnm", "property": "plasma frequency and Fermi velocity", "method": {"name": "r²SCAN+rVV10", "program": "The DFT code and BoltzTraP2 26.3.1", "known_error": "In our tests on 28 metals, its plasma frequencies missed the measured ones by 13% in the median and were mostly too high, most of all in the magnets Fe and FeSn, at 1.7 and 2.6 times the measured."}, "notes": ["BoltzTraP2 interpolated the bands from 1560 irreducible k-points. The sums over the Fermi surface are at 300 K, without spin–orbit coupling. The plasma frequency is Drude's, unscreened. All electrons are taken to have one mean free path λ, which isn't calculated. Correlations that make electrons heavier are left out."], "caution": "The crystal's structure or ground state is in some doubt; see the notes after the results.", "values": {"plasma_frequency_eV": 4.01, "rms_fermi_velocity_1e5_m_per_s": 6.56, "resistivity_times_mean_free_path_1e-16_ohm_m2": 20.9, "lowest_plasma_frequency_eV": 3.43, "highest_plasma_frequency_eV": 4.45, "resistivity_times_mean_free_path_along_best_axis_1e-16_ohm_m2": 16.7, "resistivity_times_mean_free_path_along_worst_axis_1e-16_ohm_m2": 27.8}, "structure": {"cell": {"a": 5.769, "b": 6.82, "c": 3.815}, "sites": [["Ir", "2a", 0, 0, 0], ["Bi", "4g", 0.205, 0.3591, 0]], "relaxed_in": "r²SCAN+rVV10", "starting_structure": "a calculated one from the Open Quantum Materials Database"}, "ground_state": {"method": "r²SCAN+rVV10", "program": "dft", "energy_above_hull_meV_per_atom": 26, "magnetic_order": "none"}, "notes_on_the_results": {"notes": ["The plasma frequency is 4.45 eV along c, 4.09 along a and 3.43 along b, with a root mean square of 4.01. On their own k-mesh, these sums have 0.36 states per eV and atom at the Fermi level.", "The resistivity times λ is 16.7 × 10⁻¹⁶ Ω m² along c, 21.0 along a and 27.8 along b, with a harmonic mean of 20.9.", "The remaining notes are on the crystal's structure and ground state.", "The crystal lies 26 meV per atom above another structure of this formula, one from the Materials Project in space group P2_1/c."]}, "run_times": {"this_property": ["r²SCAN+rVV10 single point with band energies (6 atoms, 280 k-points, bands at 96 k-points): 17 s on 4 vCPUs (Intel Xeon).", "r²SCAN+rVV10 single point with band energies, 6 runs (6 atoms, 280 k-points): from 10 s (bands at 320 k-points) to 19 s (bands at 1,560 k-points) on 16 vCPUs (Intel Xeon), summing to 89 s.", "BoltzTraP2, band interpolation and Boltzmann transport, 4 runs (6 atoms): from 5 s (4 bands, 96 irreducible k-points) to 16 s (6 bands, 1,560 irreducible k-points) on 4 vCPUs (AMD EPYC), summing to 33 s.", "Together these used 27 vCPU-minutes."]}}